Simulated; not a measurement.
{"formula": "Ca2CoHfO6", "space_group": "P2_1/c", "property": "altermagnetism and spin splitting", "method": {"name": "r²SCAN+U (U = 2.3 eV on Co)", "program": "dft", "known_error": "Its classing of a given order agreed with a second analysis for all 137 antiferromagnets in our tests, so it is as sure as the calculated order and structure."}, "notes": ["The values leave out spin–orbit coupling.", "The remaining notes are on the crystal's structure and ground state.", "In our tests on oxides, the gap in r²SCAN with a U missed measured ones by 0.5 eV on average, and was about as often too wide as too narrow.", "r²SCAN+U can choose the wrong magnetic order, or give one to a crystal that really has none."], "values": {"is_altermagnet": false, "largest_spin_moment_within_a_sphere_μB": 1.0, "best_other_order_less_best_altermagnet_meV_per_magnetic_atom": -1.3}, "structure": {"cell": {"a": 5.396, "b": 5.47, "c": 9.329, "beta": 124.77}, "sites": [["Ca", "4e", 0.2388, 0.0429, 0.7484], ["Co", "2a", 0, 0, 0], ["Hf", "2d", 0.5, 0, 0.5], ["O", "4e", 0.1539, 0.2195, 0.4585], ["O", "4e", 0.2375, 0.6994, 0.4587], ["O", "4e", 0.3182, 0.0202, 0.2385]], "relaxed_in": "r²SCAN+U (U = 2.3 eV on Co)", "starting_structure": "a guess, made by putting other elements into a known structure and scaling its cell"}, "ground_state": {"method": "r²SCAN+U", "program": "dft", "energy_above_hull_meV_per_atom": 68, "magnetic_order": "antiferromagnetic"}, "notes_on_the_results": {"notes": ["In the calculated order, spins are opposed in 1/3 of the Co–Co pairs at 5.40 Å and in half at 5.44 Å. The real crystal's pattern can be another.", "It isn't an altermagnet, since a translation takes one spin's atoms to the other's, which makes the two spins' bands the same at every k-point. Of the orders that were searched, the best altermagnet lies 1.3 meV per Co higher. That compares the best order of each sort on the structure and k-points of the search's rougher runs, and so leaves out what each gains by relaxing."]}}